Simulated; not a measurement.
{"series": "Core levels after adsorption of compounds of Mg on α-cristobalite SiO₂(101) with 4.9 single silanols per nm²", "what_changes": "the ligands", "about": "These values are gathered from the members' own records, and the series may have further members that aren't given here. A pair of members is compared in the methods that have both. The methods disagree on it if two put it in opposite orders, each by more than any stated margin, and it's otherwise too close to tell if one is within that margin. Signs are counted likewise. A percentage is null where the mean size is within the margin. Agreement between methods doesn't show that they're right.", "quantities": [{"quantity": "Mg 2p3/2 binding energy from the clean face's vacuum level, in eV", "methods_and_checks": ["Plane-wave PAW DFT in VASP 6.6.1, as the difference of total energies with and without a core hole, corrected on a surface for the hole's periodic images. Each functional takes the same structure, which r²SCAN+rVV10 in our DFT code relaxed, mostly from a learned potential's proposal. Each element's binding energies are tied to one measured line, so the functionals' agreement on their size shows little, and it's their changes between members that test them. The runs have a frozen core, and on our test molecules r²SCAN's 2p shifts of Al, Si, P and S were on average 6 to 7% larger than all-electron PySCF's, by up to 0.6 eV, and some metals' were off by as large a share or more. A small shift whose initial- and final-state parts nearly cancel can be off by a larger one. A member with unlike atoms of an element gives the sort that its note names. Unless the quantity names an element, that atom can be of another element from one member to the next, as the one that binds comes first. Outside metals each face has its own zero, its vacuum level, so a change of binding energy between faces includes that of their potentials, and spectra wouldn't show it as it stands. Members can differ in their site and coverage, and their own records have the known errors."], "members": [{"member": "MgCp2", "note": "2p3/2 of Mg in MgCp2, bonded to 7 C, and to O of the surface; its own record has a doubt; its sort is unchecked against measurements", "r²SCAN": 56.4, "HSE06": 56.45, "PBEsol": 56.21}, {"member": "Mg(EtCp)2", "note": "2p3/2 of Mg in Mg(EtCp)2, bonded to 10 C, and to O of the surface; its own record has a doubt; its sort is unchecked against measurements", "r²SCAN": 56.07, "HSE06": 56.09, "PBEsol": 55.83}, {"member": "Mg(iPr-amd)2", "note": "2p3/2 of Mg in Mg(iPr-amd)2, bonded to 4 N, and to O of the surface; its sort is unchecked against measurements", "r²SCAN": 55.74, "HSE06": 55.85, "PBEsol": 55.51}], "agreement": {"margin": 0.1, "all methods": {"on_each_member's_sign": {"agree": 3, "disagree": 0}, "on_each_pair's_order": {"agree": 3, "disagree": 0}}, "HSE06 against r²SCAN": {"on_each_member's_sign": {"agree": 3, "disagree": 0}, "on_each_pair's_order": {"agree": 3, "disagree": 0}, "mean_difference": 0.06, "mean_absolute_difference_as_percent_of_the_mean_size": 0.1, "mean_absolute_difference_in_changes_between_members_as_percent_of_their_mean_size": 13.6}, "PBEsol against r²SCAN": {"on_each_member's_sign": {"agree": 3, "disagree": 0}, "on_each_pair's_order": {"agree": 3, "disagree": 0}, "mean_difference": -0.22, "mean_absolute_difference_as_percent_of_the_mean_size": 0.4, "mean_absolute_difference_in_changes_between_members_as_percent_of_their_mean_size": 7.6}}}, {"quantity": "shift of the named atom's line from the free molecule's, in eV", "methods_and_checks": ["Plane-wave PAW DFT in VASP 6.6.1, as the difference of total energies with and without a core hole, corrected on a surface for the hole's periodic images. Each functional takes the same structure, which r²SCAN+rVV10 in our DFT code relaxed, mostly from a learned potential's proposal. Each element's binding energies are tied to one measured line, so the functionals' agreement on their size shows little, and it's their changes between members that test them. The runs have a frozen core, and on our test molecules r²SCAN's 2p shifts of Al, Si, P and S were on average 6 to 7% larger than all-electron PySCF's, by up to 0.6 eV, and some metals' were off by as large a share or more. A small shift whose initial- and final-state parts nearly cancel can be off by a larger one. A member with unlike atoms of an element gives the sort that its note names. Unless the quantity names an element, that atom can be of another element from one member to the next, as the one that binds comes first. Outside metals each face has its own zero, its vacuum level, so a change of binding energy between faces includes that of their potentials, and spectra wouldn't show it as it stands. Members can differ in their site and coverage, and their own records have the known errors."], "members": [{"member": "MgCp2", "note": "2p3/2 of Mg in MgCp2, bonded to 7 C, and to O of the surface; counted from free MgCp2's Mg bonded to 10 C; its own record has a doubt; its sort is unchecked against measurements", "r²SCAN": -0.26, "HSE06": -0.21, "PBEsol": -0.29}, {"member": "Mg(EtCp)2", "note": "2p3/2 of Mg in Mg(EtCp)2, bonded to 10 C, and to O of the surface; counted from free Mg(EtCp)2's Mg bonded to 10 C; its own record has a doubt; its sort is unchecked against measurements", "r²SCAN": -0.29, "HSE06": -0.27, "PBEsol": -0.36}, {"member": "Mg(iPr-amd)2", "note": "2p3/2 of Mg in Mg(iPr-amd)2, bonded to 4 N, and to O of the surface; counted from free Mg(iPr-amd)2's Mg bonded to 4 N; its sort is unchecked against measurements", "r²SCAN": 0.9, "HSE06": 0.95, "PBEsol": 0.81}], "agreement": {"margin": 0.1, "all methods": {"on_each_member's_sign": {"agree": 3, "disagree": 0}, "on_each_pair's_order": {"agree": 2, "disagree": 0, "too_close_to_tell": 1}}, "HSE06 against r²SCAN": {"on_each_member's_sign": {"agree": 3, "disagree": 0}, "on_each_pair's_order": {"agree": 2, "disagree": 0, "too_close_to_tell": 1}, "mean_difference": 0.04, "mean_absolute_difference_as_percent_of_the_mean_size": 8.3, "mean_absolute_difference_in_changes_between_members_as_percent_of_their_mean_size": 2.5}, "PBEsol against r²SCAN": {"on_each_member's_sign": {"agree": 3, "disagree": 0}, "on_each_pair's_order": {"agree": 2, "disagree": 0, "too_close_to_tell": 1}, "mean_difference": -0.0633, "mean_absolute_difference_as_percent_of_the_mean_size": 13.1, "mean_absolute_difference_in_changes_between_members_as_percent_of_their_mean_size": 5.0}}}, {"quantity": "C 1s binding energy from the clean face's vacuum level, in eV", "methods_and_checks": ["Plane-wave PAW DFT in VASP 6.6.1, as the difference of total energies with and without a core hole, corrected on a surface for the hole's periodic images. Each functional takes the same structure, which r²SCAN+rVV10 in our DFT code relaxed, mostly from a learned potential's proposal. Each element's binding energies are tied to one measured line, so the functionals' agreement on their size shows little, and it's their changes between members that test them. The runs have a frozen core, and on our test molecules r²SCAN's 2p shifts of Al, Si, P and S were on average 6 to 7% larger than all-electron PySCF's, by up to 0.6 eV, and some metals' were off by as large a share or more. A small shift whose initial- and final-state parts nearly cancel can be off by a larger one. A member with unlike atoms of an element gives the sort that its note names. Unless the quantity names an element, that atom can be of another element from one member to the next, as the one that binds comes first. Outside metals each face has its own zero, its vacuum level, so a change of binding energy between faces includes that of their potentials, and spectra wouldn't show it as it stands. Members can differ in their site and coverage, and their own records have the known errors."], "members": [{"member": "MgCp2", "note": "1s of C in MgCp2, bonded to H, 2 C and Mg; its own record has a doubt; its sort is unchecked against measurements", "r²SCAN": 289.49, "HSE06": 289.52, "PBEsol": 289.55}, {"member": "Mg(EtCp)2", "note": "1s of C in Mg(EtCp)2, bonded to H, 2 C and Mg; its own record has a doubt; its sort is unchecked against measurements", "r²SCAN": 288.7, "HSE06": 288.73, "PBEsol": 288.79}, {"member": "Mg(iPr-amd)2", "note": "1s of C in Mg(iPr-amd)2, bonded to H, N and 2 C; its sort is unchecked against measurements", "r²SCAN": 290.95, "HSE06": 291.01, "PBEsol": 290.99}], "agreement": {"margin": 0.1, "all methods": {"on_each_member's_sign": {"agree": 3, "disagree": 0}, "on_each_pair's_order": {"agree": 3, "disagree": 0}}, "HSE06 against r²SCAN": {"on_each_member's_sign": {"agree": 3, "disagree": 0}, "on_each_pair's_order": {"agree": 3, "disagree": 0}, "mean_difference": 0.04, "mean_absolute_difference_as_percent_of_the_mean_size": 0.0, "mean_absolute_difference_in_changes_between_members_as_percent_of_their_mean_size": 1.3}, "PBEsol against r²SCAN": {"on_each_member's_sign": {"agree": 3, "disagree": 0}, "on_each_pair's_order": {"agree": 3, "disagree": 0}, "mean_difference": 0.0633, "mean_absolute_difference_as_percent_of_the_mean_size": 0.0, "mean_absolute_difference_in_changes_between_members_as_percent_of_their_mean_size": 2.2}}}, {"quantity": "shift from the substrate's own line, of a surface atom that the species has changed, in eV", "methods_and_checks": ["Plane-wave PAW DFT in VASP 6.6.1, as the difference of total energies with and without a core hole, corrected on a surface for the hole's periodic images. Each functional takes the same structure, which r²SCAN+rVV10 in our DFT code relaxed, mostly from a learned potential's proposal. Each element's binding energies are tied to one measured line, so the functionals' agreement on their size shows little, and it's their changes between members that test them. The runs have a frozen core, and on our test molecules r²SCAN's 2p shifts of Al, Si, P and S were on average 6 to 7% larger than all-electron PySCF's, by up to 0.6 eV, and some metals' were off by as large a share or more. A small shift whose initial- and final-state parts nearly cancel can be off by a larger one. A member with unlike atoms of an element gives the sort that its note names. Unless the quantity names an element, that atom can be of another element from one member to the next, as the one that binds comes first. Outside metals each face has its own zero, its vacuum level, so a change of binding energy between faces includes that of their potentials, and spectra wouldn't show it as it stands. Members can differ in their site and coverage, and their own records have the known errors."], "members": [{"member": "MgCp2", "note": "1s of surface O bonded to H and Si, and to Mg of the species; its own record has a doubt; its sort is unchecked against measurements", "r²SCAN": 0.88, "HSE06": 0.87, "PBEsol": 0.84}, {"member": "Mg(EtCp)2", "note": "1s of surface O bonded to H and Si, and to Mg of the species; its own record has a doubt; its sort is unchecked against measurements", "r²SCAN": 0.7, "HSE06": 0.7, "PBEsol": 0.65}, {"member": "Mg(iPr-amd)2", "note": "1s of surface O bonded to H and Si, and to Mg of the species; its sort is unchecked against measurements", "r²SCAN": 0.68, "HSE06": 0.68, "PBEsol": 0.6}], "agreement": {"margin": 0.1, "all methods": {"on_each_member's_sign": {"agree": 3, "disagree": 0}, "on_each_pair's_order": {"agree": 2, "disagree": 0, "too_close_to_tell": 1}}, "HSE06 against r²SCAN": {"on_each_member's_sign": {"agree": 3, "disagree": 0}, "on_each_pair's_order": {"agree": 2, "disagree": 0, "too_close_to_tell": 1}, "mean_difference": -0.00333, "mean_absolute_difference_as_percent_of_the_mean_size": 0.4, "mean_absolute_difference_in_changes_between_members_as_percent_of_their_mean_size": 5.0}, "PBEsol against r²SCAN": {"on_each_member's_sign": {"agree": 3, "disagree": 0}, "on_each_pair's_order": {"agree": 2, "disagree": 0, "too_close_to_tell": 1}, "mean_difference": -0.0567, "mean_absolute_difference_as_percent_of_the_mean_size": 7.5, "mean_absolute_difference_in_changes_between_members_as_percent_of_their_mean_size": 20.0}}}]}